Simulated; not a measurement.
{"formula": "ScZr2Sn", "space_group": "P4/mmm", "property": "optical response and colour of a metal", "method": {"name": "r²SCAN", "program": "dft", "known_error": "In our tests on 21 metals, its reflectance near 633 nm missed the measured one by 4 percentage points in the median, but by 19 to 28 in copper, TiN and AuAl₂, and in an earlier test by 38 in VN."}, "notes": ["The spectrum is that of independent particles, without local fields or spin–orbit coupling. The free electrons' damping isn't calculated, but taken as 0.1 eV. The transitions between bands are smeared by 0.1 eV, and their lifetimes, which would smooth peaks and dips, are left out.", "A reflectance is a flat surface's at normal incidence, and the colour is that of its mirror reflection in daylight. They and ε are means over polarisations. The film is free-standing and has that mean ε, and the sunlight is AM1.5G. The sphere is far smaller than the wavelength, and a value for a range is a mean over photon energy.", "These are the figures of the magnetic order that is given, and can change much with that order. The plasma energy and colour can be far off if the moments are false.", "The lowest plasmon is taken as the first energy at which ε₁ rises through zero with an ε₂ under 2, or under 5 if that zero is sharp. The strongest peak of energy loss can lie far higher. Over 8 eV ε₁ often grazes zero, so the plasmon can be many eV wide, and another zero could have counted. Its energy hasn't been tested against measurement."], "caution": "The crystal's structure or ground state is in some doubt; see the notes after the results.", "values": {"unscreened_plasma_energy_of_free_electrons_eV": 3.41, "least_unscreened_plasma_energy_over_polarisations_eV": 3.31, "polarisation_of_plasmon_and_onset": "none, as they are those of the mean ε", "lowest_plasmon_eV": 15.5, "interband_onset_eV": null, "reflectance_percent": {"450 nm": 49, "550 nm": 48, "633 nm": 55, "650 nm": 57}, "permittivity_at_633_nm": {"ε1": -3.5, "ε2": 14}, "interband_ε2": {"0.5 eV": 80, "0.75 eV": 63, "1 eV": 49, "1.25 eV": 32, "1.5 eV": 20, "2 eV": 13, "3 eV": 12, "5 eV": 11}, "plasmonic_quality_−ε1/ε2_at_633_nm": 0.25, "colour_CIELAB": {"L*": 75, "a*": 2, "b*": 0, "C*": 2}, "sunlight_absorbed_by_an_opaque_piece_percent": 39, "daylight_through_a_10_nm_film_percent": 30, "width_of_hyperbolic_range_eV": 0.0, "absorption_of_a_small_sphere_in_water_um2_per_um3": {"400 to 700 nm": 19, "700 to 1350 nm": 5.1}, "mean_interband_ε2_from_800_to_2500_nm": 47}, "structure": {"cell": {"a": 4.432, "c": 4.549}, "sites": [["Sc", "1a", 0, 0, 0], ["Zr", "2e", 0, 0.5, 0.5], ["Sn", "1c", 0.5, 0.5, 0]], "relaxed_in": "r²SCAN", "starting_structure": "a calculated one from the Alexandria database"}, "ground_state": {"method": "r²SCAN", "program": "dft", "energy_above_hull_meV_per_atom": 72, "magnetic_order": "antiferromagnetic", "kind_of_order_is_decided_in_this_method": false}, "notes_on_the_results": {"notes": ["The free electrons' plasma energy is 3.41 eV (3.5 across c and 3.3 along c). The mean ε₁ first rises through zero at 2.20 eV, but with an ε₂ of 14 that is too damped to count as a plasmon. The lowest zero that is sharp, or has little loss, is the plasmon at 15.50 eV.", "Up to 8 eV, the mean ε₂ of the transitions between bands has a local peak of 11 at 5.2 eV. It is already over 1 at 0.3 eV, the lowest energy that is looked at, so no onset is given. A clear window, in which it stays under 1 just above the plasmon, is looked for only where the plasmon lies under 5 eV.", "The absorption of a small sphere of it in water has no strong, clear peak between 0.5 and 5 eV, but rises to 42 μm² per μm³ by 5 eV. The sphere's plasmon needs ε₁ near −3.5 and a small ε₂.", "From 2.15 eV to 2.46 eV, ε₁ is negative for one polarisation and positive for another, and that is the widest of several such stretches. But to count as hyperbolic it has to be larger in size than ε₂ in both, and no such range is 0.05 eV wide. Within that stretch it comes nearest at 2.28 eV, where ε is 1.3 + 13i across c and −2.2 + 17i along c.", "The remaining notes are on the crystal's structure and ground state.", "Another structure of this formula, one from Alexandria in space group Cmcm, lies 62 meV per atom below the crystal.", "The magnetic order is undecided, since the lowest states are too close to rank with confidence. DFT often gives a metal weak moments that the real one lacks, so this one's may not be real."]}, "run_times": {"this_property": ["r²SCAN single point with independent-particle optics (8 atoms, 1,210 k-points, 605-point k-mesh for the optics, 131 bands, k·p interpolation between the k-points, spin-polarised): 87 s on 16 vCPUs (Intel Xeon)."]}}